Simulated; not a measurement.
{"formula": "MnCuAl2", "space_group": "P4/mmm", "property": "plasma frequency and Fermi velocity", "method": {"name": "r²SCAN", "program": "The DFT code and BoltzTraP2 26.3.1", "known_error": "In our tests on 28 metals, its plasma frequencies missed the measured ones by 13% in the median and were mostly too high, most of all in the magnets Fe and FeSn, at 1.7 and 2.6 times the measured."}, "notes": ["BoltzTraP2 interpolated the bands from 468 irreducible k-points. The sums over the Fermi surface are at 300 K, without spin–orbit coupling. The plasma frequency is Drude's, unscreened. All electrons are taken to have one mean free path λ, which isn't calculated. Correlations that make electrons heavier are left out.", "These are the figures of the magnetic order that is given, and can change much with that order.", "The remaining notes are on the crystal's structure and ground state.", "r²SCAN can give a metal moments that are too large, or that the real one lacks, and can choose the wrong order."], "values": {"plasma_frequency_eV": 4.63, "rms_fermi_velocity_1e5_m_per_s": 6.01, "resistivity_times_mean_free_path_1e-16_ohm_m2": 14.5, "lowest_plasma_frequency_eV": 4.46, "highest_plasma_frequency_eV": 4.71, "resistivity_times_mean_free_path_along_best_axis_1e-16_ohm_m2": 14.3, "resistivity_times_mean_free_path_along_worst_axis_1e-16_ohm_m2": 14.8}, "structure": {"cell": {"a": 2.811, "c": 6.75}, "sites": [["Mn", "1a", 0, 0, 0], ["Cu", "1b", 0, 0, 0.5], ["Al", "2h", 0.5, 0.5, 0.2576]], "relaxed_in": "r²SCAN", "starting_structure": "a calculated one from the Materials Project"}, "ground_state": {"method": "r²SCAN", "program": "dft", "energy_above_hull_meV_per_atom": 0, "magnetic_order": "antiferromagnetic"}, "notes_on_the_results": {"notes": ["The plasma frequency is 4.71 eV in the ab plane and 4.46 along c, with a root mean square of 4.63. On their own k-mesh, these sums have 0.30 states per eV and atom at the Fermi level.", "The resistivity times λ is 14.3 × 10⁻¹⁶ Ω m² in the ab plane and 14.8 along c, with a harmonic mean of 14.5."]}, "run_times": {"this_property": ["r²SCAN single point with band energies, 5 runs (8 atoms, 1,944 k-points, spin-polarised): from 11 s (bands at 200 k-points) to 24 s (bands at 468 k-points) on 16 vCPUs (AMD EPYC), summing to 92 s.", "BoltzTraP2, band interpolation and Boltzmann transport, 3 runs (8 atoms, 10 bands): from 13 s (200 irreducible k-points) to 14 s (468 irreducible k-points) on 4 vCPUs (Intel Xeon), summing to 41 s.", "Together these used 27 vCPU-minutes."]}}